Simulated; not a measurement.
{"material": "amorphous La₉₀Zr₁₀ oxynitride with 39% N", "nominal_atomic_percent": {"La": 39.18, "N": 22.02, "O": 34.44, "Zr": 4.35}, "how_its_cells_were_made": "The learned potential PET-MAD-S 1.6 cooled 6 melts of about 101 atoms (starting temperature 3800 to 4100 K) at 83 to 270 K/ps, with its pressure corrected to DFT's, to 45% of their starting temperature, and then to 300 K in a few ps. VASP, in r²SCAN+rVV10 without spin, then relaxed each glass's atoms and volume at 0 K. Springs kept the hot anions from pairing. So fast a quench leaves more disorder than a real glass has, and the composition may really crystallise or unmix.", "cell": "Number 2 of 6. One cell's values scatter about the glass's.", "atoms_in_the_cell": {"La": 38, "N": 22, "O": 34, "Zr": 5}, "structure": {"method": "A learned potential's quench, last relaxed in r²SCAN+rVV10 by our DFT code.", "cubic_cell_side_angstrom": 12.221, "positions_angstrom": {"La": [[10.08, 0.46, 4.45], [11.28, 9.54, 10.32], [8.89, 5.96, 8.55], [2.23, 0.66, 10.9], [10.06, 9.2, 6.85], [7.04, 11.82, 7.46], [5.98, 2.7, 9.21], [1.94, 6.47, 10.53], [9.3, 2.94, 7.02], [5.36, 5.35, 6.91], [1.08, 0.72, 4.98], [5.17, 8.85, 0.63], [3.65, 3.29, 4.38], [1.85, 6.67, 6.72], [1.39, 9.97, 7.13], [11.35, 0.03, 1.16], [6.85, 2.21, 4.98], [5.27, 3.3, 0.71], [11.51, 6.8, 0.71], [5.58, 8.76, 7.38], [1.56, 9.58, 0.83], [6.85, 12.02, 1.94], [9.13, 9.33, 1.62], [9.06, 1.1, 10.94], [6.1, 5.75, 3.17], [2.46, 3.44, 8.31], [7.82, 8.92, 10.18], [3.76, 0.14, 7.71], [9.4, 2.95, 2.11], [1.03, 3.13, 1.43], [2.52, 6.25, 2.8], [8.12, 5.75, 0.17], [0.02, 9.0, 3.98], [11.56, 3.87, 10.5], [11.92, 0.74, 8.32], [11.69, 3.76, 4.62], [3.56, 0.27, 1.54], [9.24, 6.28, 4.19]], "N": [[2.47, 7.99, 4.64], [5.56, 1.57, 6.97], [11.73, 1.91, 3.2], [2.01, 11.05, 9.28], [5.34, 10.37, 5.68], [4.27, 4.58, 2.5], [7.15, 0.61, 9.65], [9.03, 0.47, 2.27], [5.11, 10.51, 9.13], [3.12, 4.66, 6.32], [3.94, 7.73, 11.12], [0.66, 5.08, 12.2], [7.36, 4.17, 1.76], [11.36, 9.9, 1.77], [1.36, 11.93, 0.72], [5.58, 1.0, 3.55], [7.0, 10.44, 12.04], [2.95, 8.31, 8.17], [5.74, 0.93, 0.23], [0.62, 8.2, 11.4], [4.26, 10.45, 2.91], [6.65, 7.0, 8.85]], "O": [[11.84, 11.07, 5.12], [11.35, 1.91, 6.26], [10.57, 11.7, 11.02], [9.23, 2.95, 4.51], [0.85, 7.65, 2.13], [0.94, 5.14, 8.82], [10.16, 2.19, 9.13], [3.91, 10.73, 11.77], [0.81, 2.13, 9.82], [10.68, 5.16, 2.87], [2.95, 2.33, 0.5], [12.2, 8.22, 6.42], [5.51, 7.3, 5.39], [9.81, 5.29, 6.39], [10.78, 2.45, 0.12], [8.57, 0.77, 6.2], [9.85, 8.12, 8.9], [1.78, 1.42, 7.17], [3.89, 1.72, 9.52], [7.39, 4.1, 7.87], [6.26, 4.65, 11.18], [6.66, 7.4, 11.71], [11.39, 10.61, 8.1], [9.64, 5.23, 10.63], [10.0, 8.38, 4.41], [1.48, 4.22, 3.53], [8.23, 7.19, 2.22], [4.29, 4.97, 9.18], [5.9, 4.3, 4.96], [7.86, 9.67, 7.76], [2.67, 11.42, 5.71], [9.6, 8.35, 11.83], [4.61, 7.57, 2.59], [2.84, 1.12, 3.63]], "Zr": [[4.41, 11.75, 4.49], [5.41, 6.33, 10.32], [5.84, 11.72, 10.94], [3.42, 9.59, 9.86], [4.32, 8.71, 4.28]]}}, "density": {"method": "The volume that VASP's r²SCAN+rVV10 gave after the learned potential's quench.", "known_error": "It was 4% from the measured density (root mean square) in 45 oxide glasses and dense films.", "g_per_cm3": 5.99}, "thermal_conductivity": {"method": "Calculated by the harmonic theory of Allen and Feldman, in r²SCAN+rVV10 without spin, by our plane-wave PAW DFT code. That relaxed the cell's atoms again at its volume, to 0.003 eV/Å, and found its force constants by perturbation theory, at 500 eV and Γ. They were interpolated to 4×4×4 wavevectors, with the long-ranged forces of the Born charges. A mode's diffusivity sums its couplings to the others by the heat flux, and we gave that sum's delta function a Gaussian's standard deviation of 0.76 meV, which is four spacings of the lower half of the modes. The modes have Bose–Einstein statistics, and the structure is frozen at every temperature. Anharmonicity, the long free paths of sound waves, any electrons' heat and a film's interfaces are left out.", "known_error": "It usually reads low, and it failed its check on films. For about 55 bulk oxide glasses at room temperature, it gave a median 0.8 of the measured value, and 0.65 to 1.1 for eight in ten. About a quarter of those were measured as diffusivities, which we multiplied by our own heat capacities. For 19 oxide and nitride films the median was 0.8 too, but that range was 0.5 to 1.6, and it predicted the changes between one laboratory's films no better than assuming none. In–Zn and In–Ga–Zn oxides read 0.45 to 0.75, and no oxide of Hf or Zr could be checked. Other temperatures are nearly unchecked, and the cold values can be much lower still, as Si₃N₄'s was at 100 K.", "at_300_k_w_per_m_k": 0.699, "along_x_y_and_z_at_300_k_w_per_m_k": [0.681, 0.733, 0.682], "by_temperature_w_per_m_k": {"100 K": 0.427, "150 K": 0.544, "200 K": 0.619, "250 K": 0.667, "300 K": 0.699, "400 K": 0.735, "500 K": 0.755, "600 K": 0.766}}, "dielectric_response": {"method": "Perturbation theory in r²SCAN+rVV10 by our DFT code, on a shifted 2×2×2 mesh, with the ions' part from the harmonic modes at Γ. One soft mode can dominate that part in a cell.", "known_error": "These weren't themselves checked against measurements. In 356 oxide cells both constants were a median 2% above those of a method in VASP, whose static constant erred by about 25% against measured oxides. That one was 1.6 to 1.8 times too high for five of nine films with much La or Zr, and only 0.4 to 0.6 of the four highest measured constants, those of Nb₂O₅, SrTa₂O₆, LaLuO₃ and a bismuth borate.", "electronic_dielectric_constant": 5.53, "static_dielectric_constant": 31.4, "mean_born_charges_e": {"La": 3.99, "N": -3.44, "O": -2.82, "Zr": 3.99}}, "notes_on_the_results": {"remarks": ["2 of the 6 melts showed Bragg peaks at first, and ended amorphous only when cooled again, faster."]}, "run_times": ["r²SCAN+rVV10 relaxation, perturbation theory with a field and Allen–Feldman sums in our DFT code (99 atoms): 799 s on 16 vCPUs (AMD EPYC)."]}